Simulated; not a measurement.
{"formula": "Sc5NiAu4", "space_group": "P4/mmm", "property": "optical response and colour of a metal", "method": {"name": "r²SCAN", "program": "dft", "known_error": "In our tests on 21 metals, its reflectance near 633 nm missed the measured one by 4 percentage points in the median, but by 19 to 28 in copper, TiN and AuAl₂, and in an earlier test by 38 in VN."}, "notes": ["The spectrum is that of independent particles, without local fields or spin–orbit coupling. The free electrons' damping isn't calculated, but taken as 0.1 eV. The transitions between bands are smeared by 0.1 eV, and their lifetimes, which would smooth peaks and dips, are left out.", "A reflectance is a flat surface's at normal incidence, and the colour is that of its mirror reflection in daylight. They and ε are means over polarisations. The film is free-standing and has that mean ε, and the sunlight is AM1.5G. The sphere is far smaller than the wavelength, and a value for a range is a mean over photon energy. The dip is the lowest clear local minimum from 390 to 750 nm, and its place is only rough.", "r²SCAN puts the filled d bands of Au too high, so any transitions from them begin too low, in a true metal by some tenths of an eV.", "The lowest plasmon is taken as the first energy at which ε₁ rises through zero with an ε₂ under 2, or under 5 if that zero is sharp. The strongest peak of energy loss can lie far higher. Over 8 eV ε₁ often grazes zero, so the plasmon can be many eV wide, and another zero could have counted. Its energy hasn't been tested against measurement."], "values": {"unscreened_plasma_energy_of_free_electrons_eV": 5.45, "least_unscreened_plasma_energy_over_polarisations_eV": 4.78, "polarisation_of_plasmon_and_onset": "across c", "lowest_plasmon_eV": 12.07, "interband_onset_eV": null, "reflectance_percent": {"450 nm": 30, "550 nm": 30, "633 nm": 44, "650 nm": 46}, "permittivity_at_633_nm": {"ε1": -2.2, "ε2": 6.0}, "dip_in_reflectance": {"wavelength_nm": 500, "reflectance_percent": 27}, "interband_ε2": {"0.5 eV": 54, "0.75 eV": 20, "1 eV": 9.1, "1.25 eV": 5.3, "1.5 eV": 4.8, "2 eV": 5.5, "3 eV": 7.8, "5 eV": 8.0}, "plasmonic_quality_−ε1/ε2_at_633_nm": 0.37, "colour_CIELAB": {"L*": 64, "a*": 11, "b*": 4, "C*": 12}, "sunlight_absorbed_by_an_opaque_piece_percent": 40, "daylight_through_a_10_nm_film_percent": 56, "width_of_hyperbolic_range_eV": 0.0, "absorption_of_a_small_sphere_in_water_um2_per_um3": {"400 to 700 nm": 25, "700 to 1350 nm": 9.7}, "mean_interband_ε2_from_800_to_2500_nm": 15}, "structure": {"cell": {"a": 3.327, "c": 16.838}, "sites": [["Sc", "1a", 0, 0, 0], ["Sc", "2g", 0, 0, 0.2055], ["Sc", "2g", 0, 0, 0.4108], ["Ni", "1d", 0.5, 0.5, 0.5], ["Au", "2h", 0.5, 0.5, 0.102], ["Au", "2h", 0.5, 0.5, 0.3087]], "relaxed_in": "r²SCAN", "starting_structure": "a calculated one from the Alexandria database"}, "ground_state": {"method": "r²SCAN", "program": "dft", "energy_above_hull_meV_per_atom": 15, "magnetic_order": "none"}, "notes_on_the_results": {"notes": ["The free electrons' plasma energy is 5.45 eV (5.8 across c and 4.8 along c). The plasmon is given for light polarised across c, where the crystal conducts best. That polarisation's ε₁ first rises through zero at 2.13 eV, but with an ε₂ of 5.8 that is too damped to count as a plasmon. The lowest zero that is sharp, or has little loss, is the plasmon at 12.07 eV.", "Up to 8 eV, the mean ε₂ of the transitions between bands has a local peak of 11 at 5.7 eV. For light polarised across c, the ε₂ of the transitions between bands is already over 1 at 0.3 eV, the lowest energy that is looked at, so no onset is given. A clear window, in which it stays under 1 just above the plasmon, is looked for only where the plasmon lies under 5 eV.", "At 633 nm, depending on the polarisation, it reflects 43% across c and 45% along c, a contrast of 2 points.", "Between 0.5 and 5 eV, a small sphere of it in water absorbs with its most prominent peak at 1.98 eV, where its cross-section for each volume is 34 μm² per μm³ and ε is −2.3 + 5.9i for the polarisation that absorbs most. By 5 eV that cross-section has risen further, to 44. The sphere's plasmon needs ε₁ near −3.5 and a small ε₂.", "From 5.70 eV to 5.95 eV, ε₁ is negative for one polarisation and positive for another, and that is the widest of several such stretches. But to count as hyperbolic it has to be larger in size than ε₂ in both, and no such range is 0.05 eV wide. Within that stretch it comes nearest at 5.79 eV, where ε is −1.5 + 11i across c and 1.4 + 10i along c."]}, "run_times": {"this_property": ["r²SCAN single point with independent-particle optics (10 atoms, 324 k-points, 162-point k-mesh for the optics, 165 bands, k·p interpolation between the k-points): 1.9 min on 4 vCPUs (AMD EPYC)."]}}